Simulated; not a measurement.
{"step": "Ge–H + H′₂ → Ge–H′ + HH′", "site": "a dangling bond on Ge, backed by two Ge and one O", "place": "0.4 Å into the Ge from interface 2, the lower (001) face of Ge under HfO₂", "stack": "HfO₂ on Ge(001)", "series": ["a molecule that takes the H off one passivated site (at H105, a dangling bond on Ge, backed by two Ge and one O) in a stack of HfO₂ on Ge(001), by the molecule", "the step X–H + H′₂ → X–H′ + HH′ (X is the site's own atom), at the dangling bonds in a stack of HfO₂ on Ge(001)"], "model": "The clean cell has 215 atoms and is 11.4 × 11.4 Å in the plane. It repeats 15 Å of Ge and 13 Å of amorphous HfO₂, with no vacuum. The cell is a periodic stack of 15 Å of Ge(001), at its own r²SCAN lattice in the plane, and 13 Å of amorphous HfO₂, of about 10.0 g/cm³. The channel's two faces have 24 Ge–O and 4 Ge–H bonds, and 2 Ge–Ge between their own atoms. The film has just enough oxygen to close every shell. The learned potentials NEP89 and PET-MAD melted the film and cooled it over about 160 ps, with restraints that kept the faces' chosen bonds, the layers and a small dipole, and kept it from crystallising. It was chosen from several such quenches for a clean gap and a weak field in the channel, in r²SCAN. r²SCAN made and undid 12 defects in it, to let it settle, and relaxed its atoms and its period. A real interface has many local structures, and this is only one model.", "method": "Plane-wave PAW DFT in our DFT code, with waves that fade out about a cutoff of 510 eV and end at 561, the one k-point (¼, ¼, ¼) and 0.01 eV of Gaussian smearing. A model of springs sketched routes for this step, with its possible partners and the sides from which they meet. PET-MAD and another learned potential followed those, and proposed 6 routes. The meta-GGA r²SCAN took a single point at each one's top, and relaxed the ends of the lowest 4, with all atoms free in a fixed lattice. It ran a climbing-image nudged elastic band of five inner images on 2 of them, and the one with about the lowest top is given, with a preference for the named bonds and for low ends. The screened hybrid HSE06 then relaxed that route's ends and band again. The values in the double range-separated hybrid HISS are single points on HSE06's structures. The values in r²SCAN+rVV10 and the GGA RPBE are single points on r²SCAN's structures. The periodic images of each stage's fitted dipole are removed by this study's own model of layered dielectrics. Every functional's start, top and end were solved with a search for lower electronic states. This is one step at one site of one model, and another mechanism can be lower. The energies have no vibrations, tunnelling or temperature.", "known_errors": "Against 10 measured activation energies of H₂'s reaction with dangling bonds and of the H's loss, with zero-point terms, HSE06 was 0.35 eV off on average (16% of their size). That missed our marks, but beat predicting no change between like cases. The others' mean misses were: HISS 0.36 eV (17%), r²SCAN 0.39 eV (18%). At the Si and Ge of a channel, its barriers counted from H₂ in the gas were on average 0.33 eV too low (21%), and its energies to free an H atom 0.48 eV too high (18%). Some of the measured barriers count from H₂ dissolved in the oxide, which could move that first error by 0.1 eV (6%) either way. Those are all in Si, SiGe, SiC or SiO₂, and no other material's, passivant's or step's energy was checked. In 162 cases drawn at random, a wider search from another seed found a top over 0.1 eV lower in r²SCAN for 11, by up to 1.05 eV (65% of its barrier). In 124 cases, VASP's r²SCAN barrier on the same structures differed by 0.01 eV on average (0.9%).", "notes": ["In HSE06 and r²SCAN the program warned that an end may lie above its minimum, which would make the barrier from it too low.", "In HSE06 the path from the end has to climb at least 0.96 eV out of a well past the top, which is more than its barrier. So no rate is given that way.", "In HSE06 the path passes a well of at least 0.96 eV, so it is more than one step, and only one of its tops was climbed.", "In HSE06 the path dips at least 0.71 eV under its start on that side of the top, so the barrier from that dip is higher.", "In r²SCAN the path passes a well of at least 0.81 eV, so it is more than one step, and only one of its tops was climbed.", "In r²SCAN the path dips at least 0.59 eV under its start on that side of the top, so the barrier from that dip is higher."], "conventions": "The reaction energy is the end's less the start's. Each is this route's own local minimum, with the reactants or the products side by side, and their lowest form can lie well under it. Atoms keep their numbers in the clean stack, but for added ones and the site's own H, which follow those, and z runs across the layers. Each near atom is given in one periodic image, so a bond may cross the cell's edge. An IAO charge is an atom's charge in our DFT code's intrinsic atomic orbitals.", "bonds_in_HSE06": {"broken": ["Ge3–H216", "H217–H218"], "formed": ["Ge3–H217", "H216–H218"]}, "barrier_eV": {"HSE06": 0.54, "HISS": 0.68, "r²SCAN": 0.63, "r²SCAN+rVV10": 0.61, "RPBE": 0.51}, "reverse_barrier_eV": {"HSE06": 0.54, "HISS": 0.68, "r²SCAN": 0.63, "r²SCAN+rVV10": 0.61, "RPBE": 0.51}, "reaction_energy_eV": {"HSE06": 0.0, "HISS": 0.0, "r²SCAN": 0.0, "r²SCAN+rVV10": 0.0, "RPBE": 0.0}, "eV over the neutral passivated site alone and H₂ in the gas": {"start": {"HSE06": 0.63, "HISS": 0.57, "r²SCAN": 0.55, "r²SCAN+rVV10": 0.44, "RPBE": 0.92}, "top": {"HSE06": 1.17, "HISS": 1.25, "r²SCAN": 1.18, "r²SCAN+rVV10": 1.04, "RPBE": 1.43}, "end": {"HSE06": 0.63, "HISS": 0.57, "r²SCAN": 0.55, "r²SCAN+rVV10": 0.44, "RPBE": 0.92}}, "agreement_of_the_functionals": {"spread_of_the_barrier": "0.17 eV, or 31% of HSE06's barrier", "all_give_the_reaction_energy_one_sign": true}, "paths": {"HSE06": {"distance_along_it_angstrom": [0.0, 2.33, 3.69, 7.33, 9.69, 11.52, 14.29], "uncorrected_energy_eV": [0.0, 0.25, -0.71, -0.55, 0.55, 0.19, 0.0], "lengths_angstrom": {"Ge3–H216": [1.51, 1.8, 2.42, 2.48, 3.2, 2.9, 2.51], "Ge3–H217": [2.81, 2.4, 2.26, 3.09, 1.63, 1.51, 1.51], "H216–H218": [1.94, 2.5, 2.31, 2.03, 1.26, 0.75, 0.74], "H217–H218": [0.74, 0.74, 0.74, 0.75, 1.32, 2.11, 2.51]}}, "r²SCAN": {"distance_along_it_angstrom": [0.0, 2.07, 3.63, 7.33, 9.86, 11.76, 15.29], "uncorrected_energy_eV": [0.0, 0.22, -0.59, -0.45, 0.63, 0.25, 0.0], "lengths_angstrom": {"Ge3–H216": [1.51, 1.6, 2.47, 2.57, 3.22, 3.64, 2.52], "Ge3–H217": [2.82, 2.43, 2.27, 3.05, 1.61, 1.51, 1.51], "H216–H218": [1.96, 2.49, 2.22, 2.1, 1.2, 0.76, 0.74], "H217–H218": [0.74, 0.74, 0.75, 0.75, 1.41, 2.2, 2.51]}}}, "hydrogen's_vibrations_in_r²SCAN": {"moving_atoms_with_all_others_held": ["H216", "H217", "H218"], "harmonic_modes_per_cm": {"start": [347, 467, 542, 551, 606, 665, 789, 2199, 4349], "top": ["505i", 642, 746, 934, 963, 1249, 1461, 1536, 2305], "end": [349, 471, 544, 552, 609, 667, 790, 2198, 4345]}, "zero_point_energy_to_add_eV": {"barrier": {"H": -0.042, "D": -0.03}, "reverse_barrier": {"H": -0.043, "D": -0.03}, "reaction_energy": {"H": 0.001, "D": 0.0}}}, "rates": {"about": "Estimates as (kT/h) exp(−barrier/kT), with any zero-point term above, and with no entropy or tunnelling. They are for atoms that already lie as at that end, so the supply of a reactant isn't in them. A barrier under 0.15 eV has none, nor has a path with no top between its ends, or an end that is held or that lies over a dip. The isotope ratio is from the harmonic partition functions of the modes above. An error of 0.1 eV is a factor of 18 at 125 °C, and of 6 at 400 °C.", "reverse at 125 °C": {"log10_per_second": {"r²SCAN": 5.5, "r²SCAN+rVV10": 5.7, "RPBE": 7.0}, "spread_in_decades": 1.5, "rate_over_that_with_D_for_every_moving_H": 2.5}, "reverse at 400 °C": {"log10_per_second": {"r²SCAN": 8.8, "r²SCAN+rVV10": 8.9, "RPBE": 9.7}, "spread_in_decades": 0.9, "rate_over_that_with_D_for_every_moving_H": 2.2}}, "electrons_in_HSE06": {"gap of Ge, eV": 0.67, "start": {"iao_charges": {"H216": -0.01, "H217": 0.0, "H218": 0.01, "Ge3": 0.54}}, "top": {"iao_charges": {"H216": 0.32, "H217": 0.02, "H218": -0.29, "Ge3": 0.47}, "localised orbitals over the valence edge of Ge": [{"eV": -0.82, "spin": "both", "filling": 1.0, "largest_shares": {"H218": 0.18, "Ge3": 0.06, "H217": 0.05, "O114": 0.04}}]}, "end": {"iao_charges": {"H216": 0.01, "H217": -0.01, "H218": 0.0, "Ge3": 0.54}}}, "ends_in_HSE06": {"start": [{"atom": "H216", "bonds_angstrom": {"Ge3": 1.512}}, {"atom": "H217", "bonds_angstrom": {"H218": 0.745}}, {"atom": "H218", "bonds_angstrom": {"H217": 0.745}}, {"atom": "Ge3", "bonds_angstrom": {"H216": 1.512, "O100": 1.882, "Ge11": 2.473, "Ge16": 2.477}, "bond_angles_degrees": [100.6, 105.4, 108.6, 110.3, 115.3, 116.4]}], "end": [{"atom": "H216", "bonds_angstrom": {"H218": 0.745}}, {"atom": "H217", "bonds_angstrom": {"Ge3": 1.512}}, {"atom": "H218", "bonds_angstrom": {"H216": 0.745}}, {"atom": "Ge3", "bonds_angstrom": {"H217": 1.512, "O100": 1.883, "Ge11": 2.473, "Ge16": 2.477}, "bond_angles_degrees": [100.6, 105.4, 108.6, 110.4, 115.3, 116.4]}]}, "near_atoms_in_HSE06_angstrom": {"start": {"H218": [0.78, 0.64, 1.37], "H216": [-0.31, -0.93, 1.75], "H217": [0.62, 1.37, 1.31], "Hf147": [0.24, 1.25, -1.82], "O114": [-1.38, 0.44, -0.82], "O168": [1.87, -1.13, 0.46], "O161": [2.07, 1.24, -0.93], "O213": [-0.12, 2.64, -0.19], "Ge3": [-0.84, -0.32, 3.03], "Hf185": [-2.02, 2.0, 0.33], "O209": [-0.69, -2.94, 0.87], "Hf149": [1.12, -2.91, 0.18], "O100": [-1.89, 1.08, 2.33], "Hf182": [3.35, 0.25, 0.31], "O104": [3.18, 1.31, 2.04], "O212": [-3.59, -1.65, 0.2], "Hf112": [-2.34, -3.27, -0.19], "O102": [1.22, 3.53, 2.36], "Ge2": [2.28, 2.27, 3.15], "Hf162": [0.77, 4.47, -0.05], "Ge11": [0.84, 0.77, 4.47], "Ge16": [-2.05, -2.08, 4.29], "Ge6": [-3.08, 2.25, 3.19]}, "top, those over 0.1 Å from the start": {"H218": [0.0, 0.0, 0.0], "H216": [1.09, -0.58, 0.25], "H217": [-0.31, -0.31, 1.25], "Hf147": [0.17, 1.19, -1.74], "O114": [-1.78, 0.7, -1.12], "O161": [2.02, 1.21, -0.82], "O213": [-0.32, 2.68, -0.21], "Ge3": [-0.81, -0.26, 2.8], "Hf185": [-2.21, 2.0, 0.35], "Hf149": [1.08, -3.03, 0.12], "O100": [-1.98, 1.18, 2.32], "Hf182": [3.44, 0.35, 0.37], "O104": [3.04, 1.29, 2.07], "O212": [-3.7, -1.72, 0.31], "Hf112": [-2.44, -3.33, -0.09], "O102": [1.13, 3.49, 2.38], "Ge2": [2.2, 2.29, 3.21], "Hf162": [0.66, 4.48, -0.09], "Ge16": [-2.0, -2.02, 4.19], "Ge6": [-3.15, 2.33, 3.22]}, "end, those over 0.1 Å from the start": {"H218": [0.61, 1.36, 1.32], "H216": [0.78, 0.64, 1.37], "H217": [-0.31, -0.93, 1.75]}}, "other_routes_in_r²SCAN": ["Its top lies 0.40 eV under the given one's, and in it O168–H216 also breaks and Ge3–H216 doesn't change as named."], "run_times": ["r²SCAN relaxation in our DFT code (215 atoms): 202 s on 16 vCPUs (AMD EPYC).", "r²SCAN single point with a search for lower states in our DFT code, 4 runs (215 to 217 atoms): 198 to 1,007 s each on 32 vCPUs (AMD EPYC, Intel Xeon).", "sketches of the reaction's routes from a model of springs: 5 s on 2 vCPUs (AMD EPYC).", "searches for saddles and their ends with a learned potential, and not DFT (217 atoms): 106 s on one shared H100.", "r²SCAN single point in our DFT code, 6 runs (217 atoms): 64 to 170 s each on 16 vCPUs (AMD EPYC, AMD EPYC 9755, Intel Xeon).", "r²SCAN relaxation of a reaction's end in our DFT code, 12 runs (217 atoms): 144 to 492 s each on 16 vCPUs (AMD EPYC, AMD EPYC 9755, Intel Xeon, Intel Xeon 6975P-C).", "search of the reaction's routes with the learned potential PET-MAD (217 atoms): 923 s on 16 vCPUs (AMD EPYC).", "r²SCAN elastic band in our DFT code, 2 runs (217 atoms): 1,541 to 2,485 s each on 32 vCPUs (AMD EPYC, Intel Xeon).", "HSE06 relaxation in our DFT code (215 atoms): 27 s on one H200.", "HSE06 single point with a search for lower states in our DFT code (215 atoms): 64 s on one H200.", "HSE06 relaxation of a reaction's end in our DFT code, 2 runs (217 atoms): 308 to 349 s each on 32 vCPUs (AMD EPYC, Intel Xeon).", "HSE06 elastic band in our DFT code (217 atoms): 362 s on one H100.", "HSE06 single point with a search for lower states in our DFT code, 3 runs (217 atoms): 67 to 69 s each on one H100.", "HISS single point with a search for lower states in our DFT code, 3 runs (217 atoms): 85 s each on one H100.", "HISS single point with a search for lower states in our DFT code (215 atoms): 97 s on one H200.", "RPBE single point with a search for lower states in our DFT code, 4 runs (215 to 217 atoms): 133 to 197 s each on 32 vCPUs (AMD EPYC, Intel Xeon).", "r²SCAN+rVV10 single point with a search for lower states in our DFT code, 4 runs (215 to 217 atoms): 158 to 372 s each on 32 vCPUs (AMD EPYC, Intel Xeon).", "r²SCAN displacements of hydrogen in our DFT code, 3 runs (217 atoms): 807 to 1,372 s each on 16 vCPUs (AMD EPYC, Intel Xeon 6975P-C)."]}